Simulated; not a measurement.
{"material": "amorphous Y₀.₉Hf₀.₁O₁.₁₃N₀.₂₈ on GaN", "family": "amorphous insulators on GaN and silicon carbide", "design": {"channel": "GaN", "host": "Y", "guest": "Hf", "share": 0.1, "nitrogen": 0.2}, "what": "one periodic stack of amorphous Y₀.₉Hf₀.₁O₁.₁₃N₀.₂₈ and GaN(0001), with two interfaces", "formula": "Ga120Hf4Y40H18N134O56", "method": "Quenched from the melt with the learned potential PET-MAD, and partly relaxed in r²SCAN with the channel's inner planes held. The barriers use this stack's line-up, HSE06 edges for the channel, and dielectric-dependent PBE0 edges for the vibrating glass. The channel is two mirrored halves, whose backs are capped with hydrogen and face each other across a gap.", "check_against_measurements": {"summary": "Barriers for holes were compared with 18 photoemission values from three groups, mostly of simple oxides on GaN. A change of insulator within one group's values was 0.63 eV off, against 1.03 eV for predicting no change, but among the metal oxides alone it was hardly better than predicting no change. Barriers for electrons failed the same check (1.6 eV off, no better than no change), and oxynitrides, the interface's own dipole and the other properties are unchecked.", "properties": {"barrier for holes": {"bar": "missed, with an error in a change of 0.63 eV, where 0.5 was allowed and predicting no change gives 1.03", "least_change_taken_as_resolved": "0.65 eV"}}, "failed": {"barrier for electrons": "an error in a change of 1.63 eV, against a bar of 0.50 and 1.60 for predicting no change"}}, "known_limit": "Against 12 measured cases on GaN and SiC, ten of this method's conduction edges were within about 0.8 eV, as often high as low. MgO's was about 3 eV too low, and that of an oxide of Al and Ti 1.5 eV too high. So a change in the barrier for electrons between insulators was no better than predicting none.", "caveats": ["By our own rule, a cell is partly crystallised if its cations' strongest Bragg peak is over half a perfect crystal's. Glassy ones have 0.15 to 0.4 of it, and some lie between.", "The hybrid's gaps of these glasses can miss those of real films by about 2 eV either way. Silica's is 9.9 eV against a measured 8.9 (Afanas'ev and Stesmans, 2000), and MgO's barriers on GaN are 2.3 eV for holes and 0.1 for electrons, against a measured 1.2 and 2.8 (Supardan and colleagues, 2019)."], "quench_ps": 13.8, "partly_crystallised": false, "strongest_bragg_peak_of_the_cations": 0.382, "barriers_ev": {"electrons": 1.588, "holes": -0.793}, "r2scan_gap_at_one_k_point_ev": 0.981, "largest_force_left_ev_angstrom": 0.12, "structure_from_learned_potential": {"lattice_angstrom": [[9.567, 5.524, 0.0], [-9.567, 5.524, 0.0], [0.0, 0.0, 47.727]], "sites_fractional": [["Ga", 0.9889, 0.499, 0.5896], ["Ga", 0.1742, 0.8367, 0.5883], ["Ga", 0.005, 0.0041, 0.5857], ["Ga", 0.1846, 0.3475, 0.5892], ["Ga", 0.3343, 0.671, 0.591], ["Ga", 0.3327, 0.1666, 0.5795], ["Ga", 0.5179, 0.4995, 0.5902], ["Ga", 0.6478, 0.8182, 0.5843], ["Ga", 0.5133, 0.026, 0.5887], ["Ga", 0.6492, 0.3164, 0.5917], ["Ga", 0.8389, 0.6827, 0.5868], ["Ga", 0.8427, 0.1683, 0.5898], ["N", 0.1629, 0.664, 0.5763], ["N", 0.3361, 0.0011, 0.5734], ["N", 0.1688, 0.1742, 0.5734], ["N", 0.3499, 0.5122, 0.5759], ["N", 0.4928, 0.8442, 0.5753], ["N", 0.4998, 0.33, 0.5728], ["N", 0.6695, 0.6655, 0.5721], ["N", 0.8289, 0.9937, 0.5759], ["N", 0.6851, 0.1765, 0.5734], ["N", 0.8215, 0.4991, 0.5767], ["N", 0.0113, 0.8405, 0.5734], ["N", 0.0086, 0.3388, 0.577], ["Ga", 0.1662, 0.6656, 0.5344], ["Ga", 0.3337, 0.9979, 0.5323], ["Ga", 0.1658, 0.1683, 0.5321], ["Ga", 0.3366, 0.5026, 0.5346], ["Ga", 0.4975, 0.8346, 0.5338], ["Ga", 0.5028, 0.3356, 0.5323], ["Ga", 0.6668, 0.6655, 0.5323], ["Ga", 0.8319, 0.9996, 0.5338], ["Ga", 0.6693, 0.1684, 0.5334], ["Ga", 0.8308, 0.499, 0.5347], ["Ga", 0.0015, 0.8335, 0.5328], ["Ga", 0.0009, 0.3342, 0.5346], ["N", 0.0, 0.5, 0.52], ["N", 0.1667, 0.8333, 0.52], ["N", 0.0, 0.0, 0.52], ["N", 0.1667, 0.3333, 0.52], ["N", 0.3333, 0.6667, 0.52], ["N", 0.3333, 0.1667, 0.52], ["N", 0.5, 0.5, 0.52], ["N", 0.6667, 0.8333, 0.52], ["N", 0.5, 0.0, 0.52], ["N", 0.6667, 0.3333, 0.52], ["N", 0.8333, 0.6667, 0.52], ["N", 0.8333, 0.1667, 0.52], ["Ga", 0.0, 0.5, 0.479], ["Ga", 0.1667, 0.8333, 0.479], ["Ga", 0.0, 0.0, 0.479], ["Ga", 0.1667, 0.3333, 0.479], ["Ga", 0.3333, 0.6667, 0.479], ["Ga", 0.3333, 0.1667, 0.479], ["Ga", 0.5, 0.5, 0.479], ["Ga", 0.6667, 0.8333, 0.479], ["Ga", 0.5, 0.0, 0.479], ["Ga", 0.6667, 0.3333, 0.479], ["Ga", 0.8333, 0.6667, 0.479], ["Ga", 0.8333, 0.1667, 0.479], ["N", 0.1667, 0.6667, 0.4656], ["N", 0.3333, 1.0, 0.4656], ["N", 0.1667, 0.1667, 0.4656], ["N", 0.3333, 0.5, 0.4656], ["N", 0.5, 0.8333, 0.4656], ["N", 0.5, 0.3333, 0.4656], ["N", 0.6667, 0.6667, 0.4656], ["N", 0.8333, 1.0, 0.4656], ["N", 0.6667, 0.1667, 0.4656], ["N", 0.8333, 0.5, 0.4656], ["N", 0.0, 0.8333, 0.4656], ["N", 1.0, 0.3333, 0.4656], ["Ga", 0.1667, 0.6667, 0.4246], ["Ga", 0.3333, 1.0, 0.4246], ["Ga", 0.1667, 0.1667, 0.4246], ["Ga", 0.3333, 0.5, 0.4246], ["Ga", 0.5, 0.8333, 0.4246], ["Ga", 0.5, 0.3333, 0.4246], ["Ga", 0.6667, 0.6667, 0.4246], ["Ga", 0.8333, 1.0, 0.4246], ["Ga", 0.6667, 0.1667, 0.4246], ["Ga", 0.8333, 0.5, 0.4246], ["Ga", 0.0, 0.8333, 0.4246], ["Ga", 1.0, 0.3333, 0.4246], ["N", 0.0, 0.5, 0.4112], ["N", 0.1667, 0.8333, 0.4112], ["N", 0.0, 0.0, 0.4112], ["N", 0.1667, 0.3333, 0.4112], ["N", 0.3333, 0.6667, 0.4112], ["N", 0.3333, 0.1667, 0.4112], ["N", 0.5, 0.5, 0.4112], ["N", 0.6667, 0.8333, 0.4112], ["N", 0.5, 0.0, 0.4112], ["N", 0.6667, 0.3333, 0.4112], ["N", 0.8333, 0.6667, 0.4112], ["N", 0.8333, 0.1667, 0.4112], ["Ga", 0.0, 0.5, 0.3702], ["Ga", 0.1667, 0.8333, 0.3702], ["Ga", 0.0, 0.0, 0.3702], ["Ga", 0.1667, 0.3333, 0.3702], ["Ga", 0.3333, 0.6667, 0.3702], ["Ga", 0.3333, 0.1667, 0.3702], ["Ga", 0.5, 0.5, 0.3702], ["Ga", 0.6667, 0.8333, 0.3702], ["Ga", 0.5, 0.0, 0.3702], ["Ga", 0.6667, 0.3333, 0.3702], ["Ga", 0.8333, 0.6667, 0.3702], ["Ga", 0.8333, 0.1667, 0.3702], ["N", 0.1667, 0.6667, 0.3568], ["N", 0.3333, 1.0, 0.3568], ["N", 0.1667, 0.1667, 0.3568], ["N", 0.3333, 0.5, 0.3568], ["N", 0.5, 0.8333, 0.3568], ["N", 0.5, 0.3333, 0.3568], ["N", 0.6667, 0.6667, 0.3568], ["N", 0.8333, 1.0, 0.3568], ["N", 0.6667, 0.1667, 0.3568], ["N", 0.8333, 0.5, 0.3568], ["N", 0.0, 0.8333, 0.3568], ["N", 1.0, 0.3333, 0.3568], ["H", 0.3333, 1.0, 0.3354], ["H", 0.1667, 0.1667, 0.3354], ["H", 0.3333, 0.5, 0.3354], ["H", 0.5, 0.8333, 0.3354], ["H", 0.6667, 0.6667, 0.3354], ["H", 0.6667, 0.1667, 0.3354], ["H", 0.8333, 0.5, 0.3354], ["H", 0.0, 0.8333, 0.3354], ["H", 1.0, 0.3333, 0.3354], ["Ga", 0.9805, 0.5136, 0.9969], ["Ga", 0.1733, 0.8374, 0.9974], ["Ga", 0.9822, 0.987, 0.9982], ["Ga", 0.1656, 0.3453, 0.9975], ["Ga", 0.3285, 0.6624, 0.0078], ["Ga", 0.3274, 0.1621, 0.0062], ["Ga", 0.5078, 0.5065, 0.9989], ["Ga", 0.653, 0.8415, 0.9978], ["Ga", 0.5123, 0.9853, 0.9962], ["Ga", 0.6628, 0.3284, 0.0094], ["Ga", 0.8381, 0.6592, 0.998], ["Ga", 0.8383, 0.1726, 0.9993], ["N", 0.1609, 0.6658, 0.0121], ["N", 0.3442, 0.0015, 0.0115], ["N", 0.1585, 0.166, 0.0098], ["N", 0.3373, 0.4983, 0.0138], ["N", 0.4902, 0.8252, 0.0177], ["N", 0.4948, 0.3317, 0.0139], ["N", 0.674, 0.6771, 0.0108], ["N", 0.8281, 0.0019, 0.0136], ["N", 0.6647, 0.1613, 0.0127], ["N", 0.8213, 0.4953, 0.0181], ["N", 0.0046, 0.8335, 0.0125], ["N", 0.0002, 0.3478, 0.0118], ["Ga", 0.1637, 0.6663, 0.0545], ["Ga", 0.3352, 0.9974, 0.0539], ["Ga", 0.1625, 0.1662, 0.0539], ["Ga", 0.334, 0.4984, 0.0551], ["Ga", 0.5009, 0.8336, 0.0567], ["Ga", 0.4993, 0.3348, 0.0561], ["Ga", 0.6692, 0.6698, 0.0528], ["Ga", 0.8324, 0.9997, 0.054], ["Ga", 0.6667, 0.163, 0.0548], ["Ga", 0.8346, 0.5017, 0.0571], ["Ga", 0.0005, 0.8333, 0.0534], ["Ga", 0.9996, 0.336, 0.0531], ["N", 0.0, 0.5, 0.0678], ["N", 0.1667, 0.8333, 0.0678], ["N", 0.0, 0.0, 0.0678], ["N", 0.1667, 0.3333, 0.0678], ["N", 0.3333, 0.6667, 0.0678], ["N", 0.3333, 0.1667, 0.0678], ["N", 0.5, 0.5, 0.0678], ["N", 0.6667, 0.8333, 0.0678], ["N", 0.5, 0.0, 0.0678], ["N", 0.6667, 0.3333, 0.0678], ["N", 0.8333, 0.6667, 0.0678], ["N", 0.8333, 0.1667, 0.0678], ["Ga", 0.0, 0.5, 0.1088], ["Ga", 0.1667, 0.8333, 0.1088], ["Ga", 0.0, 0.0, 0.1088], ["Ga", 0.1667, 0.3333, 0.1088], ["Ga", 0.3333, 0.6667, 0.1088], ["Ga", 0.3333, 0.1667, 0.1088], ["Ga", 0.5, 0.5, 0.1088], ["Ga", 0.6667, 0.8333, 0.1088], ["Ga", 0.5, 0.0, 0.1088], ["Ga", 0.6667, 0.3333, 0.1088], ["Ga", 0.8333, 0.6667, 0.1088], ["Ga", 0.8333, 0.1667, 0.1088], ["N", 0.1667, 0.6667, 0.1222], ["N", 0.3333, 1.0, 0.1222], ["N", 0.1667, 0.1667, 0.1222], ["N", 0.3333, 0.5, 0.1222], ["N", 0.5, 0.8333, 0.1222], ["N", 0.5, 0.3333, 0.1222], ["N", 0.6667, 0.6667, 0.1222], ["N", 0.8333, 1.0, 0.1222], ["N", 0.6667, 0.1667, 0.1222], ["N", 0.8333, 0.5, 0.1222], ["N", 0.0, 0.8333, 0.1222], ["N", 1.0, 0.3333, 0.1222], ["Ga", 0.1667, 0.6667, 0.1633], ["Ga", 0.3333, 1.0, 0.1633], ["Ga", 0.1667, 0.1667, 0.1633], ["Ga", 0.3333, 0.5, 0.1633], ["Ga", 0.5, 0.8333, 0.1633], ["Ga", 0.5, 0.3333, 0.1633], ["Ga", 0.6667, 0.6667, 0.1633], ["Ga", 0.8333, 1.0, 0.1633], ["Ga", 0.6667, 0.1667, 0.1633], ["Ga", 0.8333, 0.5, 0.1633], ["Ga", 0.0, 0.8333, 0.1633], ["Ga", 1.0, 0.3333, 0.1633], ["N", 0.0, 0.5, 0.1767], ["N", 0.1667, 0.8333, 0.1767], ["N", 0.0, 0.0, 0.1767], ["N", 0.1667, 0.3333, 0.1767], ["N", 0.3333, 0.6667, 0.1767], ["N", 0.3333, 0.1667, 0.1767], ["N", 0.5, 0.5, 0.1767], ["N", 0.6667, 0.8333, 0.1767], ["N", 0.5, 0.0, 0.1767], ["N", 0.6667, 0.3333, 0.1767], ["N", 0.8333, 0.6667, 0.1767], ["N", 0.8333, 0.1667, 0.1767], ["Ga", 0.0, 0.5, 0.2177], ["Ga", 0.1667, 0.8333, 0.2177], ["Ga", 0.0, 0.0, 0.2177], ["Ga", 0.1667, 0.3333, 0.2177], ["Ga", 0.3333, 0.6667, 0.2177], ["Ga", 0.3333, 0.1667, 0.2177], ["Ga", 0.5, 0.5, 0.2177], ["Ga", 0.6667, 0.8333, 0.2177], ["Ga", 0.5, 0.0, 0.2177], ["Ga", 0.6667, 0.3333, 0.2177], ["Ga", 0.8333, 0.6667, 0.2177], ["Ga", 0.8333, 0.1667, 0.2177], ["N", 0.1667, 0.6667, 0.2311], ["N", 0.3333, 1.0, 0.2311], ["N", 0.1667, 0.1667, 0.2311], ["N", 0.3333, 0.5, 0.2311], ["N", 0.5, 0.8333, 0.2311], ["N", 0.5, 0.3333, 0.2311], ["N", 0.6667, 0.6667, 0.2311], ["N", 0.8333, 1.0, 0.2311], ["N", 0.6667, 0.1667, 0.2311], ["N", 0.8333, 0.5, 0.2311], ["N", 0.0, 0.8333, 0.2311], ["N", 1.0, 0.3333, 0.2311], ["H", 0.3333, 1.0, 0.2525], ["H", 0.1667, 0.1667, 0.2525], ["H", 0.3333, 0.5, 0.2525], ["H", 0.5, 0.8333, 0.2525], ["H", 0.6667, 0.6667, 0.2525], ["H", 0.6667, 0.1667, 0.2525], ["H", 0.8333, 0.5, 0.2525], ["H", 0.0, 0.8333, 0.2525], ["H", 1.0, 0.3333, 0.2525], ["Y", 0.9446, 0.5655, 0.8831], ["Y", 0.7816, 0.7589, 0.8804], ["O", 0.8014, 0.3573, 0.7406], ["O", 0.3961, 0.3888, 0.6822], ["Y", 0.5174, 0.8499, 0.8687], ["O", 0.2323, 0.3581, 0.627], ["O", 0.0909, 0.7939, 0.7411], ["O", 0.0328, 0.3799, 0.673], ["Y", 0.0132, 0.3394, 0.932], ["Y", 0.7227, 0.1926, 0.6602], ["Y", 0.4386, 0.3202, 0.8668], ["O", 0.3472, 0.431, 0.8486], ["Y", 0.6614, 0.8991, 0.7047], ["Hf", 0.8308, 0.0363, 0.8194], ["Y", 0.2637, 0.7739, 0.7274], ["N", 0.8044, 0.9068, 0.7375], ["N", 0.6693, 0.052, 0.8434], ["O", 0.8203, 0.6445, 0.9119], ["Y", 0.4578, 0.5716, 0.649], ["O", 0.5074, 0.9176, 0.7325], ["O", 0.1159, 0.0373, 0.7405], ["O", 0.9887, 0.943, 0.8993], ["N", 0.2205, 0.1307, 0.8616], ["O", 0.77, 0.3535, 0.9088], ["Y", 0.9487, 0.8427, 0.7136], ["O", 0.1895, 0.3207, 0.9053], ["O", 0.9779, 0.557, 0.7975], ["O", 0.9184, 0.9254, 0.9619], ["Y", 0.2214, 0.5131, 0.8699], ["N", 0.5858, 0.9175, 0.9665], ["Y", 0.7757, 0.9815, 0.9378], ["O", 0.7844, 0.6318, 0.7315], ["Y", 0.9676, 0.3445, 0.7162], ["O", 0.8722, 0.7607, 0.6245], ["O", 0.0231, 0.4277, 0.8911], ["N", 0.4778, 0.2883, 0.733], ["O", 0.64, 0.5211, 0.7919], ["N", 0.9045, 0.5885, 0.9666], ["O", 0.8646, 0.1872, 0.9617], ["Y", 0.1081, 0.9176, 0.7823], ["O", 0.2922, 0.736, 0.7729], ["Y", 0.967, 0.0998, 0.7578], ["Y", 0.6873, 0.4567, 0.9337], ["Y", 0.1817, 0.2444, 0.8216], ["N", 0.9955, 0.7261, 0.6744], ["N", 0.172, 0.4685, 0.8081], ["O", 0.0234, 0.0322, 0.624], ["Y", 0.4875, 0.5834, 0.8168], ["O", 0.3342, 0.3559, 0.7868], ["O", 0.8987, 0.1485, 0.9076], ["Y", 0.122, 0.604, 0.6575], ["Y", 0.1657, 0.8975, 0.8647], ["N", 0.4157, 0.7449, 0.8276], ["O", 0.2129, 0.0968, 0.6698], ["Y", 0.2575, 0.4933, 0.7644], ["O", 0.315, 0.6685, 0.6303], ["O", 0.859, 0.1518, 0.6296], ["O", 0.5084, 0.415, 0.9075], ["Y", 0.318, 0.8167, 0.9218], ["Y", 0.4773, 0.0579, 0.8248], ["Hf", 0.2188, 0.6824, 0.8143], ["Y", 0.6032, 0.4847, 0.7063], ["O", 0.5137, 0.0909, 0.7799], ["O", 0.8322, 0.4128, 0.8468], ["O", 0.2031, 0.8651, 0.6279], ["N", 0.0177, 0.047, 0.7995], ["O", 0.6762, 0.3827, 0.6754], ["N", 0.5669, 0.4656, 0.6271], ["Y", 0.0018, 0.8024, 0.9379], ["Y", 0.3768, 0.484, 0.929], ["O", 0.6927, 0.8437, 0.8031], ["O", 0.6462, 0.607, 0.8485], ["O", 0.4861, 0.6502, 0.767], ["O", 0.5298, 0.4938, 0.9617], ["O", 0.9261, 0.9604, 0.6758], ["Y", 0.7833, 0.9112, 0.6399], ["Y", 0.4541, 0.2525, 0.6541], ["O", 0.9077, 0.741, 0.7862], ["O", 0.4958, 0.0998, 0.6815], ["O", 0.6772, 0.8635, 0.8983], ["O", 0.3886, 0.9422, 0.882], ["Y", 0.8007, 0.5645, 0.6471], ["N", 0.5419, 0.1471, 0.6223], ["Y", 0.5947, 0.1625, 0.7284], ["O", 0.3008, 0.7562, 0.6834], ["Y", 0.7211, 0.7254, 0.7669], ["O", 0.1363, 0.6481, 0.8535], ["O", 0.205, 0.8576, 0.9594], ["O", 0.1122, 0.5489, 0.7347], ["Y", 0.4994, 0.3085, 0.7806], ["O", 0.1954, 0.4077, 0.9611], ["Y", 0.8151, 0.59, 0.8223], ["Y", 0.2675, 0.2133, 0.715], ["O", 0.5968, 0.7533, 0.6207], ["O", 0.7691, 0.1468, 0.7035], ["Y", 0.5204, 0.8649, 0.7779], ["O", 0.1165, 0.7629, 0.905], ["N", 0.3562, 0.653, 0.9043], ["O", 0.945, 0.5042, 0.6276], ["O", 0.4987, 0.2576, 0.8275], ["Hf", 0.0668, 0.9021, 0.6506], ["Y", 0.4171, 0.9151, 0.6525], ["Y", 0.8073, 0.2279, 0.8752], ["O", 0.6203, 0.6874, 0.6825], ["Hf", 0.0658, 0.1408, 0.8841], ["O", 0.2374, 0.8951, 0.8184], ["Y", 0.0738, 0.213, 0.6528], ["Y", 0.9307, 0.5788, 0.7541], ["N", 0.9808, 0.1934, 0.8491], ["Y", 0.9415, 0.3625, 0.8131], ["O", 0.9411, 0.7396, 0.8552], ["O", 0.8441, 0.1623, 0.7887], ["O", 0.126, 0.2974, 0.7345], ["O", 0.6304, 0.9588, 0.6607]]}, "structure_after_r2scan": {"lattice_angstrom": [[9.567, 5.524, 0.0], [-9.567, 5.524, 0.0], [0.0, 0.0, 47.727]], "sites_fractional": [["Ga", 0.9875, 0.4976, 0.5896], ["Ga", 0.1728, 0.8362, 0.5882], ["Ga", 0.0033, 0.0027, 0.5858], ["Ga", 0.1821, 0.3459, 0.5893], ["Ga", 0.3317, 0.6689, 0.5911], ["Ga", 0.3331, 0.1659, 0.581], ["Ga", 0.5168, 0.4977, 0.5905], ["Ga", 0.6452, 0.8152, 0.5844], ["Ga", 0.5114, 0.0256, 0.5886], ["Ga", 0.6472, 0.3144, 0.5919], ["Ga", 0.8379, 0.6805, 0.5867], ["Ga", 0.8401, 0.166, 0.5898], ["N", 0.1613, 0.6631, 0.5761], ["N", 0.3347, 0.0002, 0.5732], ["N", 0.1686, 0.1731, 0.5737], ["N", 0.3482, 0.5107, 0.576], ["N", 0.4909, 0.8425, 0.5753], ["N", 0.4991, 0.329, 0.5727], ["N", 0.6687, 0.6639, 0.5721], ["N", 0.8265, 0.9913, 0.5758], ["N", 0.6838, 0.1746, 0.5732], ["N", 0.8211, 0.4982, 0.5764], ["N", 0.0099, 0.8396, 0.5734], ["N", 0.0066, 0.3371, 0.5768], ["Ga", 0.1659, 0.6655, 0.5346], ["Ga", 0.3335, 0.9984, 0.5326], ["Ga", 0.1663, 0.1684, 0.5326], ["Ga", 0.3366, 0.5024, 0.5349], ["Ga", 0.4971, 0.8347, 0.5341], ["Ga", 0.5023, 0.335, 0.5326], ["Ga", 0.6668, 0.6652, 0.5325], ["Ga", 0.8315, 0.9994, 0.5341], ["Ga", 0.6695, 0.1685, 0.5334], ["Ga", 0.8304, 0.4988, 0.5349], ["Ga", 0.0014, 0.8335, 0.533], ["Ga", 0.0007, 0.3341, 0.5349], ["N", 0.0, 0.5, 0.52], ["N", 0.1667, 0.8333, 0.52], ["N", 0.0, 0.0, 0.52], ["N", 0.1667, 0.3333, 0.52], ["N", 0.3333, 0.6667, 0.52], ["N", 0.3333, 0.1667, 0.52], ["N", 0.5, 0.5, 0.52], ["N", 0.6667, 0.8333, 0.52], ["N", 0.5, 0.0, 0.52], ["N", 0.6667, 0.3333, 0.52], ["N", 0.8333, 0.6667, 0.52], ["N", 0.8333, 0.1667, 0.52], ["Ga", 0.0, 0.5, 0.479], ["Ga", 0.1667, 0.8333, 0.479], ["Ga", 0.0, 0.0, 0.479], ["Ga", 0.1667, 0.3333, 0.479], ["Ga", 0.3333, 0.6667, 0.479], ["Ga", 0.3333, 0.1667, 0.479], ["Ga", 0.5, 0.5, 0.479], ["Ga", 0.6667, 0.8333, 0.479], ["Ga", 0.5, 0.0, 0.479], ["Ga", 0.6667, 0.3333, 0.479], ["Ga", 0.8333, 0.6667, 0.479], ["Ga", 0.8333, 0.1667, 0.479], ["N", 0.1667, 0.6667, 0.4656], ["N", 0.3333, 1.0, 0.4656], ["N", 0.1667, 0.1667, 0.4656], ["N", 0.3333, 0.5, 0.4656], ["N", 0.5, 0.8333, 0.4656], ["N", 0.5, 0.3333, 0.4656], ["N", 0.6667, 0.6667, 0.4656], ["N", 0.8333, 1.0, 0.4656], ["N", 0.6667, 0.1667, 0.4656], ["N", 0.8333, 0.5, 0.4656], ["N", 0.0, 0.8333, 0.4656], ["N", 1.0, 0.3333, 0.4656], ["Ga", 0.1667, 0.6667, 0.4246], ["Ga", 0.3333, 1.0, 0.4246], ["Ga", 0.1667, 0.1667, 0.4246], ["Ga", 0.3333, 0.5, 0.4246], ["Ga", 0.5, 0.8333, 0.4246], ["Ga", 0.5, 0.3333, 0.4246], ["Ga", 0.6667, 0.6667, 0.4246], ["Ga", 0.8333, 1.0, 0.4246], ["Ga", 0.6667, 0.1667, 0.4246], ["Ga", 0.8333, 0.5, 0.4246], ["Ga", 0.0, 0.8333, 0.4246], ["Ga", 1.0, 0.3333, 0.4246], ["N", 0.0, 0.5, 0.4112], ["N", 0.1667, 0.8333, 0.4112], ["N", 0.0, 0.0, 0.4112], ["N", 0.1667, 0.3333, 0.4112], ["N", 0.3333, 0.6667, 0.4112], ["N", 0.3333, 0.1667, 0.4112], ["N", 0.5, 0.5, 0.4112], ["N", 0.6667, 0.8333, 0.4112], ["N", 0.5, 0.0, 0.4112], ["N", 0.6667, 0.3333, 0.4112], ["N", 0.8333, 0.6667, 0.4112], ["N", 0.8333, 0.1667, 0.4112], ["Ga", 0.0, 0.5, 0.3702], ["Ga", 0.1667, 0.8333, 0.3702], ["Ga", 0.0, 0.0, 0.3702], ["Ga", 0.1667, 0.3333, 0.3702], ["Ga", 0.3333, 0.6667, 0.3702], ["Ga", 0.3333, 0.1667, 0.3702], ["Ga", 0.5, 0.5, 0.3702], ["Ga", 0.6667, 0.8333, 0.3702], ["Ga", 0.5, 0.0, 0.3702], ["Ga", 0.6667, 0.3333, 0.3702], ["Ga", 0.8333, 0.6667, 0.3702], ["Ga", 0.8333, 0.1667, 0.3702], ["N", 0.1667, 0.6667, 0.3568], ["N", 0.3333, 1.0, 0.3568], ["N", 0.1667, 0.1667, 0.3568], ["N", 0.3333, 0.5, 0.3568], ["N", 0.5, 0.8333, 0.3568], ["N", 0.5, 0.3333, 0.3568], ["N", 0.6667, 0.6667, 0.3568], ["N", 0.8333, 1.0, 0.3568], ["N", 0.6667, 0.1667, 0.3568], ["N", 0.8333, 0.5, 0.3568], ["N", 0.0, 0.8333, 0.3568], ["N", 1.0, 0.3333, 0.3568], ["H", 0.3333, 1.0, 0.3354], ["H", 0.1667, 0.1667, 0.3354], ["H", 0.3333, 0.5, 0.3354], ["H", 0.5, 0.8333, 0.3354], ["H", 0.6667, 0.6667, 0.3354], ["H", 0.6667, 0.1667, 0.3354], ["H", 0.8333, 0.5, 0.3354], ["H", 0.0, 0.8333, 0.3354], ["H", 1.0, 0.3333, 0.3354], ["Ga", 0.9811, 0.5137, 0.9966], ["Ga", 0.1738, 0.8369, 0.9969], ["Ga", 0.9823, 0.985, 0.9981], ["Ga", 0.165, 0.3445, 0.9968], ["Ga", 0.3301, 0.6629, 0.0063], ["Ga", 0.3284, 0.1621, 0.0058], ["Ga", 0.5076, 0.5054, 0.9983], ["Ga", 0.654, 0.8406, 0.9974], ["Ga", 0.5137, 0.9841, 0.9957], ["Ga", 0.665, 0.33, 0.0085], ["Ga", 0.8388, 0.6588, 0.9977], ["Ga", 0.8394, 0.1709, 0.9986], ["N", 0.1624, 0.6658, 0.0121], ["N", 0.3445, 0.0014, 0.0114], ["N", 0.1589, 0.1653, 0.01], ["N", 0.3375, 0.4982, 0.0134], ["N", 0.4914, 0.8248, 0.0175], ["N", 0.4959, 0.3316, 0.0138], ["N", 0.6739, 0.6755, 0.0107], ["N", 0.8286, 0.0009, 0.0137], ["N", 0.666, 0.162, 0.0123], ["N", 0.8229, 0.4957, 0.0181], ["N", 0.0056, 0.8325, 0.0127], ["N", 0.0003, 0.3468, 0.0117], ["Ga", 0.1642, 0.6663, 0.054], ["Ga", 0.3353, 0.9973, 0.0535], ["Ga", 0.1623, 0.1662, 0.0535], ["Ga", 0.3341, 0.4988, 0.0545], ["Ga", 0.5006, 0.8332, 0.0564], ["Ga", 0.4995, 0.3348, 0.0557], ["Ga", 0.6695, 0.6699, 0.0524], ["Ga", 0.8322, 0.9996, 0.0538], ["Ga", 0.6668, 0.1632, 0.0543], ["Ga", 0.8345, 0.5016, 0.0569], ["Ga", 0.0005, 0.833, 0.0533], ["Ga", 0.9996, 0.3362, 0.0527], ["N", 0.0, 0.5, 0.0678], ["N", 0.1667, 0.8333, 0.0678], ["N", 0.0, 0.0, 0.0678], ["N", 0.1667, 0.3333, 0.0678], ["N", 0.3333, 0.6667, 0.0678], ["N", 0.3333, 0.1667, 0.0678], ["N", 0.5, 0.5, 0.0678], ["N", 0.6667, 0.8333, 0.0678], ["N", 0.5, 0.0, 0.0678], ["N", 0.6667, 0.3333, 0.0678], ["N", 0.8333, 0.6667, 0.0678], ["N", 0.8333, 0.1667, 0.0678], ["Ga", 0.0, 0.5, 0.1088], ["Ga", 0.1667, 0.8333, 0.1088], ["Ga", 0.0, 0.0, 0.1088], ["Ga", 0.1667, 0.3333, 0.1088], ["Ga", 0.3333, 0.6667, 0.1088], ["Ga", 0.3333, 0.1667, 0.1088], ["Ga", 0.5, 0.5, 0.1088], ["Ga", 0.6667, 0.8333, 0.1088], ["Ga", 0.5, 0.0, 0.1088], ["Ga", 0.6667, 0.3333, 0.1088], ["Ga", 0.8333, 0.6667, 0.1088], ["Ga", 0.8333, 0.1667, 0.1088], ["N", 0.1667, 0.6667, 0.1222], ["N", 0.3333, 1.0, 0.1222], ["N", 0.1667, 0.1667, 0.1222], ["N", 0.3333, 0.5, 0.1222], ["N", 0.5, 0.8333, 0.1222], ["N", 0.5, 0.3333, 0.1222], ["N", 0.6667, 0.6667, 0.1222], ["N", 0.8333, 1.0, 0.1222], ["N", 0.6667, 0.1667, 0.1222], ["N", 0.8333, 0.5, 0.1222], ["N", 0.0, 0.8333, 0.1222], ["N", 1.0, 0.3333, 0.1222], ["Ga", 0.1667, 0.6667, 0.1633], ["Ga", 0.3333, 1.0, 0.1633], ["Ga", 0.1667, 0.1667, 0.1633], ["Ga", 0.3333, 0.5, 0.1633], ["Ga", 0.5, 0.8333, 0.1633], ["Ga", 0.5, 0.3333, 0.1633], ["Ga", 0.6667, 0.6667, 0.1633], ["Ga", 0.8333, 1.0, 0.1633], ["Ga", 0.6667, 0.1667, 0.1633], ["Ga", 0.8333, 0.5, 0.1633], ["Ga", 0.0, 0.8333, 0.1633], ["Ga", 1.0, 0.3333, 0.1633], ["N", 0.0, 0.5, 0.1767], ["N", 0.1667, 0.8333, 0.1767], ["N", 0.0, 0.0, 0.1767], ["N", 0.1667, 0.3333, 0.1767], ["N", 0.3333, 0.6667, 0.1767], ["N", 0.3333, 0.1667, 0.1767], ["N", 0.5, 0.5, 0.1767], ["N", 0.6667, 0.8333, 0.1767], ["N", 0.5, 0.0, 0.1767], ["N", 0.6667, 0.3333, 0.1767], ["N", 0.8333, 0.6667, 0.1767], ["N", 0.8333, 0.1667, 0.1767], ["Ga", 0.0, 0.5, 0.2177], ["Ga", 0.1667, 0.8333, 0.2177], ["Ga", 0.0, 0.0, 0.2177], ["Ga", 0.1667, 0.3333, 0.2177], ["Ga", 0.3333, 0.6667, 0.2177], ["Ga", 0.3333, 0.1667, 0.2177], ["Ga", 0.5, 0.5, 0.2177], ["Ga", 0.6667, 0.8333, 0.2177], ["Ga", 0.5, 0.0, 0.2177], ["Ga", 0.6667, 0.3333, 0.2177], ["Ga", 0.8333, 0.6667, 0.2177], ["Ga", 0.8333, 0.1667, 0.2177], ["N", 0.1667, 0.6667, 0.2311], ["N", 0.3333, 1.0, 0.2311], ["N", 0.1667, 0.1667, 0.2311], ["N", 0.3333, 0.5, 0.2311], ["N", 0.5, 0.8333, 0.2311], ["N", 0.5, 0.3333, 0.2311], ["N", 0.6667, 0.6667, 0.2311], ["N", 0.8333, 1.0, 0.2311], ["N", 0.6667, 0.1667, 0.2311], ["N", 0.8333, 0.5, 0.2311], ["N", 0.0, 0.8333, 0.2311], ["N", 1.0, 0.3333, 0.2311], ["H", 0.3333, 1.0, 0.2525], ["H", 0.1667, 0.1667, 0.2525], ["H", 0.3333, 0.5, 0.2525], ["H", 0.5, 0.8333, 0.2525], ["H", 0.6667, 0.6667, 0.2525], ["H", 0.6667, 0.1667, 0.2525], ["H", 0.8333, 0.5, 0.2525], ["H", 0.0, 0.8333, 0.2525], ["H", 1.0, 0.3333, 0.2525], ["Y", 0.946, 0.5597, 0.8829], ["Y", 0.7818, 0.754, 0.88], ["O", 0.7964, 0.3482, 0.7409], ["O", 0.3928, 0.3834, 0.6821], ["Y", 0.5182, 0.8426, 0.8676], ["O", 0.2235, 0.3552, 0.6271], ["O", 0.0874, 0.7844, 0.7409], ["O", 0.0228, 0.3702, 0.673], ["Y", 0.008, 0.3347, 0.9306], ["Y", 0.7159, 0.1852, 0.6608], ["Y", 0.4302, 0.3043, 0.8668], ["O", 0.3477, 0.422, 0.8484], ["Y", 0.6583, 0.8928, 0.7049], ["Hf", 0.8296, 0.0291, 0.8187], ["Y", 0.2593, 0.7628, 0.7276], ["N", 0.8004, 0.8974, 0.7371], ["N", 0.6682, 0.0459, 0.8428], ["O", 0.8191, 0.6374, 0.9114], ["Y", 0.455, 0.567, 0.6499], ["O", 0.5027, 0.9068, 0.7324], ["O", 0.111, 0.0278, 0.7394], ["O", 0.9778, 0.9367, 0.9015], ["N", 0.2129, 0.117, 0.8618], ["O", 0.7794, 0.3503, 0.9106], ["Y", 0.9448, 0.8329, 0.7136], ["O", 0.1862, 0.312, 0.905], ["O", 0.9773, 0.5504, 0.7977], ["O", 0.9178, 0.9189, 0.9624], ["Y", 0.2203, 0.5049, 0.8689], ["N", 0.5837, 0.9117, 0.966], ["Y", 0.7773, 0.974, 0.9366], ["O", 0.782, 0.6224, 0.7311], ["Y", 0.9612, 0.3344, 0.7165], ["O", 0.8686, 0.7557, 0.6241], ["O", 0.0215, 0.4176, 0.8894], ["N", 0.4738, 0.2782, 0.7326], ["O", 0.6369, 0.5116, 0.7919], ["N", 0.9021, 0.5854, 0.9666], ["O", 0.8663, 0.1805, 0.9614], ["Y", 0.1046, 0.9097, 0.7819], ["O", 0.2875, 0.7223, 0.7724], ["Y", 0.964, 0.0901, 0.7575], ["Y", 0.6865, 0.4505, 0.9331], ["Y", 0.1789, 0.236, 0.8214], ["N", 0.9946, 0.7193, 0.6736], ["N", 0.1704, 0.46, 0.8084], ["O", 0.0196, 0.0288, 0.6239], ["Y", 0.4863, 0.5762, 0.8166], ["O", 0.3271, 0.3423, 0.7858], ["O", 0.894, 0.1425, 0.9073], ["Y", 0.1159, 0.594, 0.6582], ["Y", 0.1674, 0.8861, 0.8634], ["N", 0.4156, 0.7401, 0.8263], ["O", 0.208, 0.094, 0.6693], ["Y", 0.253, 0.4824, 0.7644], ["O", 0.31, 0.6659, 0.6299], ["O", 0.8536, 0.1478, 0.6293], ["O", 0.5043, 0.4006, 0.9075], ["Y", 0.3182, 0.8095, 0.9209], ["Y", 0.4756, 0.0479, 0.8237], ["Hf", 0.2156, 0.6735, 0.8137], ["Y", 0.5995, 0.4748, 0.7067], ["O", 0.5122, 0.0836, 0.7788], ["O", 0.8291, 0.4077, 0.8471], ["O", 0.2022, 0.868, 0.6273], ["N", 0.0148, 0.0384, 0.7991], ["O", 0.6726, 0.3753, 0.675], ["N", 0.5617, 0.4609, 0.6271], ["Y", 0.0014, 0.799, 0.9369], ["Y", 0.3732, 0.4747, 0.9281], ["O", 0.6912, 0.8383, 0.802], ["O", 0.6485, 0.6117, 0.8477], ["O", 0.4823, 0.6382, 0.7668], ["O", 0.5284, 0.4886, 0.9614], ["O", 0.9205, 0.9486, 0.6752], ["Y", 0.7788, 0.9072, 0.6399], ["Y", 0.4497, 0.2451, 0.6551], ["O", 0.9042, 0.7316, 0.7857], ["O", 0.4893, 0.0905, 0.6808], ["O", 0.6747, 0.8559, 0.8981], ["O", 0.3877, 0.9317, 0.8813], ["Y", 0.7973, 0.5605, 0.6476], ["N", 0.5389, 0.1488, 0.6212], ["Y", 0.5901, 0.1522, 0.7297], ["O", 0.2986, 0.7436, 0.6835], ["Y", 0.7172, 0.7157, 0.7666], ["O", 0.1377, 0.6438, 0.8535], ["O", 0.2049, 0.8548, 0.9592], ["O", 0.106, 0.5387, 0.7342], ["Y", 0.4943, 0.2995, 0.7806], ["O", 0.1925, 0.4051, 0.9606], ["Y", 0.8135, 0.5844, 0.8221], ["Y", 0.2631, 0.2066, 0.7152], ["O", 0.5925, 0.7484, 0.6205], ["O", 0.7624, 0.1375, 0.7035], ["Y", 0.5156, 0.8515, 0.7778], ["O", 0.1162, 0.758, 0.9048], ["N", 0.3529, 0.6436, 0.9042], ["O", 0.9421, 0.5012, 0.6273], ["O", 0.4896, 0.2443, 0.8273], ["Hf", 0.0613, 0.8966, 0.6505], ["Y", 0.4096, 0.9034, 0.6531], ["Y", 0.8057, 0.2211, 0.8744], ["O", 0.6177, 0.6794, 0.6823], ["Hf", 0.0619, 0.1318, 0.884], ["O", 0.2358, 0.8865, 0.8173], ["Y", 0.0699, 0.2085, 0.6532], ["Y", 0.9272, 0.5699, 0.7543], ["N", 0.9785, 0.1865, 0.8488], ["Y", 0.9399, 0.3553, 0.8136], ["O", 0.9413, 0.7333, 0.8554], ["O", 0.8472, 0.1582, 0.7884], ["O", 0.1211, 0.2885, 0.7339], ["O", 0.6248, 0.9517, 0.6604]]}, "definitions": "The barrier for holes is the channel's valence edge less the insulator's, and that for electrons is the insulator's conduction edge less the channel's. By our own rule, the glass's valence edge passes over one filled level for every 20 anions, which in oxides usually puts it 0.2 to 0.7 eV under the highest, and with nitrogen can put it further. Its conduction edge passes over up to as many empty levels that are spread over fewer than ten atoms.", "run_times": ["r²SCAN and HSE06 on the channel's crystal (4 atoms): 11 s on 16 vCPUs (Intel Xeon).", "melt, quench and vibrations of the glass with PET-MAD, 6 runs (99 atoms): 1,020 to 1,263 s each on 4 vCPUs (Intel Xeon).", "r²SCAN relaxation of the glass in the DFT code, 6 runs (99 atoms): 107 to 675 s each on 16 vCPUs (AMD EPYC, Intel Xeon).", "levels of the glass in the DFT code, once with HSE06 and twice with dielectric-dependent PBE0, 6 runs (99 atoms): 338 to 445 s each on 16 vCPUs (AMD EPYC, Intel Xeon).", "melt and quench of the insulator on the channel with PET-MAD, 10 runs (282 atoms): 803 to 6,969 s each on 16 vCPUs (AMD EPYC, Intel Xeon).", "r²SCAN relaxation of the stack in the DFT code, 10 runs (372 atoms): 495 to 2,104 s each on 16 vCPUs (AMD EPYC, Intel Xeon)."]}